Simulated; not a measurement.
{"formula": "Ca4Ta2O9", "space_group": "P6_3/m", "property": "orbital make-up of the electronic states", "method": {"name": "r²SCAN, with Löwdin's projections of the states", "program": "our DFT code", "known_error": "In our tests on 61 crystals, our DFT code and VASP agreed within 0.05 eV on a centre and 1 point on a share nine times in ten, but another choice of orbitals often changes a share by 10 to 60% of itself, and typically moves a centre by 0.1 eV, or by 0.3 for an early metal's d and 0.7 for a metal's p."}, "notes": ["Our DFT code projects the states on free atoms' orbitals, made orthogonal by Löwdin's method, and our own script averages over energy, so counts and shares are approximate.", "A shell's centre is the mean energy of the middle 80% of its filled states, over all its element's atoms, and its marks are the means around their 10% and 90% points. Its count includes its share of the bonds, so a formally empty shell has one too.", "What a shell has below the lowest energy that is counted, as in the 2s bands of N, O and F, is left out, so its count can be short.", "Energies are from the valence-band top, and states are counted down to −12 eV. A shell may have gaps between its marks, so its centre is a mean and needn't be a level. Weight in a distant band can pull a mark far out, and the centre too.", "The shares of the highest filled and the lowest empty state are means over any states that are degenerate with them. Those within 0.3 eV can differ, since a flatter band nearby can outweigh that state.", "The rest of the states lies in shells that aren't named, such as most elements' outer s, or in no orbital, as between the atoms. Most metals' empty p shells aren't projected on, so their neighbours' counts and shares take in part of that weight.", "The empty d shell of Ca is projected on for the shares, and not for the counts.", "The d shell of Ca is wide enough to take in part of the neighbours' states, so its weight in the filled states can be too high.", "These states are calculated without spin–orbit coupling, which would split Ta 5d.", "The remaining notes are on the crystal's structure and ground state.", "In a wide-gap oxide of Ti, V, Nb, Ta, Mo or W, the gap in r²SCAN is typically 0 to 15% below the measured edge of absorption, by our tests."], "caution": "The crystal's structure or ground state is in some doubt; see the notes after the results.", "structure": {"cell": {"a": 5.655, "c": 15.022}, "sites": [["Ca", "2a", 0, 0, 0.25], ["Ca", "2b", 0, 0, 0], ["Ca", "4f", "1/3", "2/3", 0.1424], ["Ta", "4f", "1/3", "2/3", 0.6499], ["O", "6h", 0.428, 0.0329, 0.25], ["O", "12i", 0.057, 0.3437, 0.598]], "relaxed_in": "r²SCAN", "starting_structure": "a calculated one from the Materials Project"}, "values": {"filled_shells": {"Ta 5d": {"electrons_per_atom": 2.4, "centre_eV": -2.94, "lower_mark_eV": -3.7, "upper_mark_eV": -1.8}, "O 2p": {"electrons_per_atom": 5.1, "centre_eV": -1.56, "lower_mark_eV": -3.4, "upper_mark_eV": -0.2}}, "shares_within_0.3_eV_of_the_valence_band_top_percent": {"O 2p": 95, "Ca 3d": 3, "the rest": 2}, "shares_within_0.3_eV_of_the_conduction_band_bottom_percent": {"Ta 5d": 59, "O 2p": 24, "Ca 3d": 7, "the rest": 9}, "shares_of_the_highest_filled_state_percent": {"O 2p": 96, "Ca 3d": 2, "the rest": 2}, "shares_of_the_lowest_empty_state_percent": {"Ta 5d": 53, "O 2p": 19, "Ca 3d": 5, "the rest": 23}}, "ground_state": {"method": "r²SCAN", "program": "our DFT code", "energy_above_hull_meV_per_atom": 34, "magnetic_order": "none"}, "notes_on_the_results": {"notes": ["The remaining notes are on the crystal's structure and ground state.", "The crystal's relaxation began in space group P-1 with 30 atoms in the primitive cell, and ended within 0.03 Å of the higher symmetry of space group P6_3/m.", "The crystal lies 34 meV per atom above another structure of this formula, one from the Materials Project in space group P2_1/c."]}, "run_times": {"this_property": ["Our DFT code, r²SCAN single point with density of states, 2 runs (30 atoms, 75 k-points, 576-point k-mesh for the density of states): 1.9 to 2.2 min each on 16 vCPUs (AMD EPYC).", "Of these, the runs added for the analysis of the shells (methods run: r²SCAN) used 35 vCPU-minutes.", "Of these, the runs added for the analysis of the band edges (methods run: r²SCAN) used 30 vCPU-minutes.", "A calculation may also rest on runs that weren't added for it."]}}